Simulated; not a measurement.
{"formula": "Ce3AlCrS7", "space_group": "P6_3", "property": "magnetic moments under pressure", "method": {"name": "r²SCAN, from cells of slightly less and more volume with the shape and atoms relaxed, at 0 K", "program": "dft", "known_error": "In our tests of r²SCAN on three strongly magnetic metals, the net moment's fall with pressure was within 12% of the measured one in two of them, but three times too small in YFe₂, and in 29 crystals whose d ln m/d ln V was 1 or more, another meta-GGA found no magnetic order in half, and typically differed by a factor of two in the rest."}, "notes": ["The remaining notes are on the crystal's structure and ground state.", "r²SCAN leaves the 4f electron of trivalent Ce at the Fermi level, which can make an insulator a metal. A partly filled 4f shell has several states in r²SCAN, and a calculation can end in one that is up to 0.1 eV per atom above the lowest.", "r²SCAN can give a metal moments that are too large, or that the real one lacks, and can choose the wrong order."], "caution": "Some of these results are doubtful; see the notes after them.", "values": {"log_moment_slope_with_log_volume": 0.08, "hydrostatic_bulk_modulus_GPa": 55.6}, "structure": {"cell": {"a": 10.109, "c": 6.107}, "sites": [["Ce", "6c", 0.1387, 0.3754, 0], ["Al", "2b", "1/3", "2/3", 0.4228], ["Cr", "2a", 0, 0, 0.3072], ["S", "2b", "1/3", "2/3", 0.7862], ["S", "6c", 0.0873, 0.2283, 0.5608], ["S", "6c", 0.1007, 0.5821, 0.2761]], "relaxed_in": "r²SCAN", "starting_structure": "a calculated one from the Materials Project"}, "ground_state": {"method": "r²SCAN", "program": "dft", "energy_above_hull_meV_per_atom": 0, "magnetic_order": "ferromagnetic", "kind_of_order_is_decided_in_this_method": false}, "notes_on_the_results": {"notes": ["With 2% less and more volume (steps of 0.02 in ln V), and the shape and atoms relaxed, in the same magnetic order, the pressure changes by +1.16 and −1.06 GPa, which is a bulk modulus of 55.6 GPa. Each 1% of volume changes a by 0.24% and c by 0.51%.", "The integral of the spin density's size, which is 0.63 μB per atom, changes by −0.16% when squeezed and by +0.17% when stretched, so d ln m/d ln V is 0.08. The net moment doesn't change.", "Its elastic constants didn't settle whether the structure is mechanically stable, and these results are for it with its symmetry kept.", "The remaining notes are on the crystal's structure and ground state.", "The magnetic order is undecided, since the runs disagree on how the lowest states rank.", "The Cr ions lie on a symmetry axis and, by a rough count from the net moment, may have their d level partly filled, and no run started from a Jahn–Teller distortion that alternates from ion to ion. So r²SCAN could have missed a gap that needs such a distortion, or an order of the orbitals or charges.", "The ground state's bands, in r²SCAN, touch or overlap only slightly, and that functional can close a real gap."]}, "run_times": {"this_property": ["r²SCAN relaxation in a fixed cell, with its SCF unconverged, 5 runs (24 atoms, 200 k-points, spin-polarised): 3.9 to 6.8 min each on 16 vCPUs (AMD EPYC), summing to 26 min.", "r²SCAN relaxation in a fixed cell, 5 runs (24 atoms, 200 k-points, spin-polarised): from 13 min to 53 min (both of those: 3 steps) on 32 vCPUs, summing to 2.8 h.", "Together these used 96 vCPU-hours."]}}